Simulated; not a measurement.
{"formula": "Cu3MnSe2S2", "space_group": "C2", "property": "relaxed structure and formation energy", "method": {"name": "r²SCAN", "program": "dft", "known_error": "On magnetic metals in our tests, it missed measured formation enthalpies by 0.08 eV per atom and volumes by 2% on average. Its competing phases and elements may have used any of our builds. Put on one zero, their energies agreed within 0.13 meV per atom in nine of ten, but about one magnetic run in fifty ended in another state."}, "notes": ["A learned potential took the relaxation's first steps, and DFT finished it. No distortion of lower symmetry was looked for, except any that an order of spins or orbitals brings, so the crystal may be unstable against one.", "The hull is built from a list of measured and predicted phases of these elements, in the same method. Most of those were relaxed by a learned potential and then loosely by DFT, which in a few left the potential's cell as it was.", "In our tests the cohesive energies of 22 transition metals missed by 0.4 eV per atom on average, and a compound carries its elements' errors in proportion.", "The states at the Fermi level are averaged over about 0.1 eV.", "A label such as Cu1 counts that element's sites, in the structure's order.", "Our list of phases has no other structure of this formula, so none was compared.", "Without a U, r²SCAN can turn an insulating sulfide or selenide with moments into a metal, as r²SCAN did GaV₄S₈ in our tests, though most such metals had no gap in HSE06 either.", "r²SCAN can give a metal moments that are too large, or that the real one lacks, and can choose the wrong order."], "values": {"formation_energy_eV_per_atom": -0.42, "energy_above_hull_meV_per_atom": 40, "cohesive_energy_eV_per_atom": 3.65, "band_gap_eV": 0.0, "states_at_fermi_level_per_eV_per_atom": 0.53, "unenhanced_sommerfeld_coefficient_mJ_per_K2_per_mol_of_atoms": 1.25, "density_g_per_cm3": 5.01, "volume_Å3_per_atom": 19.36, "magnetic_order": "ferrimagnetic", "kind_of_order_is_decided_in_this_method": true, "net_moment_μB_per_formula_unit": 2.01, "dimensions_of_bonding": 3, "is_polar": true, "nearest_neighbours_Å": {"Cu–S": 2.25, "Mn–S": 2.28, "Cu–Se": 2.39}, "neighbours": {"Cu1": "2 S at 2.25 Å and 2 Se at 2.40 Å [CuS₂Se₂ tetrahedron, angles 105 to 115°]", "Cu2": "2 S at 2.25 Å and 2 Se at 2.39 Å [CuS₂Se₂ tetrahedron, angles 105 to 114°]", "Mn": "2 S at 2.28 Å and 2 Se at 2.40 Å [MnS₂Se₂ tetrahedron, angles 105 to 114°]", "Se": "3 Cu (2 at 2.39 and 1 at 2.40 Å) and 1 Mn at 2.40 Å", "S": "3 Cu at 2.25 Å and 1 Mn at 2.28 Å"}, "shortest_distances_of_other_pairs_Å": {"Cu–Mn": 3.63, "Cu–Cu": 3.64}, "lowest_mixture_of_other_formulas": [{"formula": "Cu3Se2S", "space_group": "Cmcm", "share_of_atoms": 0.75, "formation_energy_eV_per_atom": -0.239, "structure_is_from": "OQMD"}, {"formula": "MnS", "space_group": "F-43m", "share_of_atoms": 0.25, "formation_energy_eV_per_atom": -1.12, "structure_is_from": "the Materials Project"}], "energy_above_that_mixture_meV_per_atom": 40}, "structure": {"cell": {"a": 11.989, "b": 5.371, "c": 5.378, "beta": 116.59}, "sites": [["Cu", "2a", 0, 0, 0], ["Cu", "4c", 0.25, 0.4761, 0.2721], ["Mn", "2b", 0, 0.455, 0.5], ["Se", "4c", 0.1256, 0.727, 0.8768], ["S", "4c", 0.1262, 0.2247, 0.3748]], "relaxed_in": "r²SCAN", "before_relaxation": {"source": "a calculated one from the Open Quantum Materials Database", "space_group": "C2", "cell": {"a": 11.944, "b": 5.378, "c": 5.389, "beta": 116.54}, "sites": [["Cu", "2a", 0, 0, 0], ["Cu", "4c", 0.2498, 0.4785, 0.2755], ["Mn", "2b", 0, 0.459, 0.5], ["Se", "4c", 0.1234, 0.7208, 0.8679], ["S", "4c", 0.1216, 0.2322, 0.3778]]}}, "notes_on_the_results": {"notes": ["Through its 2 Se and 2 S, each Cu shares corners with 8 Cu (Cu–S/Se–Cu 108 to 112°) and 4 Mn. Through its 2 Se and 2 S, Mn shares corners with 12 Cu.", "The formation energy is relative to fcc Cu, antiferromagnetic δ-Mn (lower in r²SCAN than its usual form), trigonal Se and orthorhombic S₈.", "The MnS in the mixture lies 45 meV per atom below its usual form, which is in space group Fm-3m (COD 9008675)."]}, "run_times": {"relaxation_and_ground_state": ["The learned potential PET-OMat, first guess at the structure, which DFT may not use (8 atoms): 7 s on 4 vCPUs (AMD EPYC).", "r²SCAN single point (8 atoms, 60 k-points, spin-polarised): 16 s on 4 vCPUs (AMD EPYC).", "r²SCAN single point, 13 runs (spin-polarised): from 14 s (8 atoms, 288 k-points, light settings) to 3.6 min (32 atoms, 256 k-points) on 16 vCPUs (AMD EPYC), summing to 13 min.", "r²SCAN relaxation, 4 runs (spin-polarised): from 27 s (8 atoms, 245 k-points, 5 steps) to 2.0 min (32 atoms, 70 k-points, 5 steps) on 16 vCPUs (AMD EPYC), summing to 4.4 min.", "r²SCAN single point with band energies, 3 runs (8 atoms, 1,024 k-points, spin-polarised): from 43 s (bands at 15 k-points) to 74 s (bands at 372 k-points) on 16 vCPUs (AMD EPYC), summing to 2.8 min.", "Together these used 5.5 vCPU-hours."]}}